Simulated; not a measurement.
{"film": "amorphous In–Zn oxide (In:Zn = 1:2)", "defect": "one added H", "method": "Plane-wave PAW DFT in VASP 6.6.1, with the potentials In_d, Ga_d_GW, Zn, O and H, at 450 eV, in a periodic amorphous cell of about 72 metal atoms, made self-consistent at the one k-point (¼, ¼, ¼). Each run begins with a rough one in PBEsol, which in a charged cell gives a BRMIX warning, as it starts from neutral atoms. Every run is a single point at a structure that r²SCAN relaxed in our DFT code, in a cell that a learned potential had quenched. A defect's structure is a minimum from a search about one site. It needn't be the lowest there, nor its charge the stable one. The cell has one defect for about 100 O, and a uniform background cancels any charge. Its O are matched to the perfect film's by the least movement, which also names any vacant site, and a distance from the defect is from the nearest of that site and its H. r²SCAN and LAK are meta-GGAs, and HSE06 is a screened hybrid. A shift is a core electron's binding energy, as XPS sees it, less its element's mean in the perfect cell. An initial-state shift has no hole, and is that of the depth of r²SCAN's 1s level, for the metals too. A shift with the hole comes from the cost in total energy of taking an electron from one atom's O 1s, In 3d, Ga 2p or Zn 2p shell and out of the cell, while the valence electrons relax, without spin, and the atoms and the other core electrons are held. That cost less the 1s level's depth is set against its mean over eight O, or two atoms of that metal, drawn at random from the perfect cell, and the difference is added to the initial-state shift. A defect's cell is aligned with the perfect one on the levels of the half of the atoms that lie furthest from the defect. The atoms described are any hydroxyl's O, the nearest metal to any H on metal and, where electrons are trapped, the nearby metal or pair of metals whose spheres gain most s electrons in r²SCAN. Beside an H, those must also match the metals that hold the electrons in our DFT code. If that leaves no O or no metal, the most changed one is added, which is that within 4 Å whose 1s level the defect moves most, up or down. In, Ga and Zn count as bonded to O within 2.65, 2.35 and 2.5 Å, and to H within 2.45, 2.2 and 2.25, and H to O within 1.3.", "film's_making": "The film is modelled by 7 cubic, periodic and stoichiometric cells of 156 atoms, with no surface and no hydrogen of their own. A learned potential cooled each from a melt, at 10 K/ps from 1,900 to 700 K, at no pressure. 1 more of this film's cells was dropped for beginning to crystallise. r²SCAN relaxed the cells to zero pressure, though a cube keeps a shear stress of about 1 GPa, and aged them: it put a vacancy (neutral, and +2) or a proton at each O, or a hydride beside each metal atom, relaxed, undid that and relaxed again, and kept any form that was over 0.04 eV lower with no O–O or metal–metal bond. A wider search can still find lower ones. A sputtered or ALD film isn't made so, and its structure may differ.", "known_errors": "An initial-state shift can have the wrong sign beside a defect: in our first 450 or so defects, r²SCAN's hole added 0.4 to 1.0 eV at a hydroxyl, and took 0.3 to 1.0 eV from a metal with trapped electrons, 0.2 ± 0.1 from a hydride's metal and 0.1 ± 0.2 from an O beside a vacancy. Beside a charged defect that was alone, with no free carriers, the shifts would be roughly 0.2 eV higher for each positive charge and lower for each negative one, which can be 100% of them, and that isn't added. The few drawn atoms leave the zero of the shifts with a hole unsure by about 0.04 eV, or 8% of a shift of 0.5 eV. In five defects' cells, a cutoff of 600 eV or four k-points moved r²SCAN's shifts by at most 0.01 eV, or 2% of their mean size. Between gases, such shifts were within about 5% of those of PySCF with all electrons, though each metal had only two or three gases. No larger cell was tried, and no second code has repeated a film.", "lab_check": "Against hydroxyls' measured O 1s shifts in eight crystalline hydroxides and oxyhydroxides, r²SCAN's were 14% (0.16 eV) off on average, mostly too small, which passes our bar of 25%. LAK's and HSE06's were 12% off. In amorphous InGaZnO₄, ZnGa₂O₄ and ZnAl₂O₄, seven separations of O 1s from a metal's line, less the same in that metal's own oxide, were 92% (0.23 eV) off in r²SCAN, which misses that bar, though the sources themselves scatter by 0.1 to 0.3 eV. The shifts of metal–metal bonds in GaSe and InSe had the right sign and were 33% too small, but are too few for a test. No shift at a vacancy or a hydride was checked.", "series": "XPS shifts: added H atoms in amorphous In–Zn oxide (In:Zn = 1:2)", "cell": {"name": "cell 3, site 138", "atoms_with_no_defect": "In24 Zn48 O84", "side_Å": 12.44, "film's_density_g/cm³": 6.17}, "charge": "+1", "hydrogen_is": "a hydroxyl", "atoms_within_4_Å_of_the_defect_or_described_below,_by_their_numbers_in_this_cell,_xyz_in_Å": "H 156: 0.00 0.00 0.00; O 151: 0.30 0.28 -0.88; O 149: -0.87 -1.74 1.12; Zn 65: 0.37 -1.29 -2.05; Zn 42: -2.32 -1.09 -0.02; Zn 35: -0.63 1.80 -1.81; Zn 27: 2.11 1.16 -1.15; Zn 43: 0.36 -1.23 2.56; O 102: 1.35 -2.47 -0.69; O 127: -1.77 -1.16 -1.99; O 81: 1.89 2.15 0.53; Zn 25: 2.58 -1.42 0.41; Zn 29: 1.72 1.21 2.24; O 138: -1.38 2.77 -0.26; O 86: 2.16 -0.66 2.22; O 101: -0.14 1.88 2.62; O 78: -2.96 0.14 1.43; Zn 61: 0.26 3.21 0.91; Zn 40: -0.08 -3.42 0.38; O 141: 3.52 -0.14 -0.77; O 84: 1.21 2.22 -2.59; O 100: 2.05 -0.70 -3.35", "atoms": [{"line": "O 1s of atom 151", "is": "a hydroxyl's O", "neighbours_(and_how_many_O_each_metal_has)": "Zn at 1.96 Å (5 O), Zn at 2.02 Å (4 O), Zn at 2.03 Å (4 O); H at 0.968 Å", "from_the_defect_Å": 0.97, "in_the_perfect_film": "Zn at 1.93 Å (5 O), Zn at 1.97 Å (4 O), Zn at 1.98 Å (4 O), Zn at 1.98 Å (4 O)", "moved_from_there_Å": 0.14, "initial-state_shift_in_r²SCAN_eV": 0.99, "of_which_the_change_from_the_perfect_film_eV": 1.19, "shift_with_the_hole_eV": {"r²SCAN": 1.91, "LAK": 2.06, "HSE06": 1.92}}, {"line": "Zn 2p of atom 42", "is": "the most changed metal within 4 Å", "neighbours": "O at 1.96, 2.00, 2.03 and 2.04 Å; nearest metal Zn at 2.60 Å", "from_the_defect_Å": 2.56, "in_the_perfect_film": "O at 1.94, 1.97, 1.97 and 2.17 Å; nearest metal Zn at 2.88 Å", "moved_from_there_Å": 1.11, "initial-state_shift_in_r²SCAN_eV": 0.41, "of_which_the_change_from_the_perfect_film_eV": 0.22, "shift_with_the_hole_eV": {"r²SCAN": 0.34, "LAK": 0.35, "HSE06": 0.38}}], "other_atoms_within_4_Å": {"columns": "the atom (and its neighbours), its distance from the defect in Å, its initial-state shift in r²SCAN, and the change in that from the perfect film, in eV", "rows": ["O 149 (InZn3) 2.25 0.17 0.10", "Zn 65 (5 O) 2.45 0.03 0.10", "Zn 35 (4 O) 2.63 0.19 0.17", "Zn 27 (4 O) 2.67 0.27 0.18", "Zn 43 (4 O) 2.87 0.36 0.07", "O 102 (InZn3) 2.90 -0.05 0.06", "O 127 (In2Zn2, was In2Zn3) 2.90 0.06 0.14", "O 81 (Zn4) 2.91 -0.18 0.00", "Zn 25 (4 O) 2.97 -0.01 0.01", "Zn 29 (4 O) 3.07 -0.27 -0.02", "O 138 (In2Zn2) 3.10 0.18 0.09", "O 86 (Zn4) 3.17 0.26 -0.02", "O 101 (InZn3) 3.23 -0.14 -0.02", "O 78 (In3Zn) 3.29 -0.13 0.03", "Zn 61 (5 O) 3.35 -0.21 -0.04", "Zn 40 (5 O) 3.44 -0.53 0.00", "O 141 (In2Zn2) 3.60 0.33 0.11", "O 84 (InZn3) 3.62 0.14 0.11", "O 100 (In2Zn2) 3.99 -0.13 0.00"]}, "initial-state_shifts_in_r²SCAN_of_the_cell's_83_O_other_than_a_hydroxyl's": {"mean_change_from_the_perfect_film_of_the_11_within_4_Å_eV": 0.05, "greatest_eV": {"here": 0.63, "at_the_same_sites_in_the_perfect_film": 0.63}, "number_over_+0.8_eV": {"here": 0, "at_the_same_sites_in_the_perfect_film": 0}}, "rough_addition_to_the_shifts_beside_the_defect_if_it_were_alone,_with_no_background_or_free_carriers,_as_a_point_charge_in_the_film's_calculated_static_permittivity_eV": 0.19, "mean_seconds_for_one_hole_on_16_vCPUs,_with_the_last_two_starting_from_r²SCAN's_orbitals": {"the start in PBEsol": 190, "r²SCAN": 426, "LAK": 389, "HSE06": 2033}, "run_times": ["r²SCAN ground state, with core levels and field gradients, in VASP, 2 runs (156 to 157 atoms): 591 to 632 s each on 16 vCPUs (AMD EPYC).", "single points with a core hole in r²SCAN, then LAK, then HSE06, in VASP, 2 runs (157 atoms): 2,942 to 3,138 s each on 16 vCPUs (AMD EPYC, Intel Xeon).", "LAK ground state, with core levels and field gradients, in VASP (157 atoms): 1,459 s on 16 vCPUs (Intel Xeon).", "HSE06 ground state, with core levels and field gradients, in VASP (157 atoms): 2,381 s on 16 vCPUs (AMD EPYC)."]}